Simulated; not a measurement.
{"formula": "C6H3ClN2O5", "space_group": "P2_1", "property": "refractive index and optical absorption", "method": {"name": "r²SCAN+rVV10 by independent particles, moved to HSE06's gap, without excitons, local fields, phonons or spin–orbit coupling", "program": "dft", "known_error": "In our tests on three crystals of molecules or rare-gas atoms the refractive index was 6 to 9% too high, partly because their relaxed cells are denser than the measured ones."}, "notes": ["Local fields, which are strong in a molecule or a molecular ion, would lower the index most along its bonds, and can halve the birefringence, though they hardly changed a carbonate's.", "The onsets rest on HSE06's gap, which is too narrow in such crystals, and leave out excitons, which lower a real edge and so take back much of that error, or reverse it. In our two tests, that gap lay 0.3 and 0.4 eV above the measured edge of absorption."], "caution": "The crystal's structure or ground state is in some doubt; see the notes after the results.", "structure": {"cell": {"a": 7.207, "b": 5.906, "c": 9.645, "beta": 112.04}, "sites": [["C", "2a", 0.0624, 0, 0.2916], ["C", "2a", 0.0949, 0.158, 0.1922], ["C", "2a", 0.1811, 0.8088, 0.3425], ["C", "2a", 0.2486, 0.1008, 0.1413], ["C", "2a", 0.335, 0.768, 0.2938], ["C", "2a", 0.3659, 0.9096, 0.1897], ["H", "2a", 0.1237, 0.8324, 0.8161], ["H", "2a", 0.1525, 0.695, 0.42], ["H", "2a", 0.4796, 0.8712, 0.1452], ["O", "2a", 0.0144, 0.8408, 0.8554], ["O", "2a", 0.1215, 0.4, 0.5682], ["O", "2a", 0.2136, 0.6977, 0.7075], ["O", "2a", 0.2396, 0.4371, 0.0172], ["O", "2a", 0.3479, 0.1371, 0.9426], ["N", "2a", 0.0992, 0.5329, 0.6579], ["N", "2a", 0.2808, 0.2354, 0.0264], ["Cl", "2a", 0.4897, 0.5388, 0.3622]], "relaxed_in": "r²SCAN+rVV10", "starting_structure": "a measured one from the Crystallography Open Database"}, "values": {"refractive_index_at_long_wavelengths": 1.9, "electronic_permittivity": 3.61, "refractive_index_at_589_nm": 2.04, "refractive_index_at_589_nm_by_polarisation": {"at 53° from c": 1.7, "along b": 2.05, "at 31° from a": 2.31}, "birefringence_at_long_wavelengths": 0.421, "birefringence_at_589_nm": 0.607, "abbe_number": null, "onset_of_direct_absorption_at_1_per_μm_eV": 2.69, "onset_above_band_gap_eV": 0.11, "onset_of_direct_absorption_at_10_per_μm_eV": 2.87, "direct_absorption_at_589_nm_per_μm": 0, "efficiency_of_an_ideal_solar_cell_0.5_μm_thick_by_direct_absorption_percent": 8.6}, "ground_state": {"method": "r²SCAN+rVV10", "program": "dft", "energy_above_hull_meV_per_atom": 594, "magnetic_order": "none"}, "notes_on_the_results": {"notes": ["Every transition is moved up by 0.77 eV, which makes the least direct gap 2.67 eV, as in HSE06. The band gap in HSE06 is 2.58 eV, and without phonons nothing is absorbed between the two.", "The transition across r²SCAN+rVV10's least direct gap, at Γ, is weak: its Kane energy 2|p|²/m is 0.05 eV, as a mean over polarisations. The first transition at that point whose mean Kane energy is 1 eV or more lies 2.66 eV higher.", "Some polarisation reaches 1 per μm at 2.68 eV, and at 2.92 eV all of them do, a spread of 0.24 eV. The first polarisation lies at 28° from c and the last at 52° from a, 88° apart.", "Up to 10 eV, the mean ε₂, smoothed by 0.1 eV, has 6 peaks, of which the lowest in energy and the most prominent are 3.2 at 3.2 eV, 2.4 at 4.5 eV, 5.6 at 5.8 eV and 1.2 at 7.3 eV.", "The mean index rises by 0.1939 from 656 to 486 nm, for an Abbe number of 5.3, which doesn't count, since the crystal absorbs at or near those wavelengths.", "Sunlight (AM1.5G) offers 5.3 mA/cm² above the band gap of 2.58 eV, of which a film 500 nm thick on a mirror, with no reflection at its front, absorbs 4.1 by direct transitions. With only the radiative loss of a perfect absorber with that gap, a film's efficiency would be 8.6%.", "The remaining notes are on the crystal's structure and ground state.", "Its volume ends 8% smaller than in the measured structure from which it began. The calculation leaves out thermal and zero-point expansion.", "In our tests on crystals of molecules, so narrow a gap in r²SCAN+rVV10 was typically 25 to 40% narrower than HSE06's, which may itself be too narrow."]}, "run_times": {"this_property": ["HSE06 single point with band energies (34 atoms, 24 k-points, bands at 5 k-points): 32 s on 16 vCPUs (AMD EPYC).", "r²SCAN+rVV10 single point with independent-particle optics (34 atoms, 48 k-points, 163 bands, k·p interpolation between the k-points): 29 s on 16 vCPUs (AMD EPYC).", "r²SCAN+rVV10 single point with independent-particle optics (34 atoms, 48 k-points, 1 k-point for the optics, 46 empty bands): 27 s on 16 vCPUs (AMD EPYC).", "Together these used 23 vCPU-minutes."]}}